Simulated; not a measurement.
{"formula": "Cs2RbIrO4", "space_group": "I-4m2", "property": "orbital make-up of the electronic states", "method": {"name": "r²SCAN, with Löwdin's projections of the states", "program": "our DFT code", "known_error": "In our tests on 61 crystals, our DFT code and VASP agreed within 0.05 eV on a centre and 1 point on a share nine times in ten, but another choice of orbitals often changes a share by 10 to 60% of itself, and typically moves a centre by 0.1 eV, or by 0.3 for an early metal's d and 0.7 for a metal's p."}, "notes": ["Our DFT code projects the states on free atoms' orbitals, made orthogonal by Löwdin's method, and our own script averages over energy, so counts and shares are approximate.", "A shell's centre is the mean energy of the middle 80% of its filled states, over all its element's atoms, and its marks are the means around their 10% and 90% points. Its count includes its share of the bonds, so a formally empty shell has one too.", "What a shell has below the lowest energy that is counted, as in the 2s bands of N, O and F, is left out, so its count can be short.", "Energies are from the valence-band top, and states are counted down to −12 eV, or −17 for Cs 5p and Rb 4p. A shell may have gaps between its marks, so its centre is a mean and needn't be a level. Weight in a distant band can pull a mark far out, and the centre too.", "The shares of the highest filled and the lowest empty state are means over any states that are degenerate with them. Those within 0.3 eV can differ, since a flatter band nearby can outweigh that state.", "The rest of the states lies in shells that aren't named, such as most elements' outer s, or in no orbital, as between the atoms. Most metals' empty p shells aren't projected on, so their neighbours' counts and shares take in part of that weight.", "The empty d shell of Cs isn't projected on, so the other atoms' shares take in part of that weight.", "These states are calculated without spin–orbit coupling, which would split Cs 5p, Ir 5d and Rb 4p.", "The remaining notes are on the crystal's structure and ground state.", "The magnetic orders were compared without spin–orbit coupling, which is strong on Ir, and can change which is lowest.", "r²SCAN can choose the wrong magnetic order, or give one to a crystal that really has none."], "caution": "The crystal's structure or ground state is in some doubt; see the notes after the results.", "structure": {"cell": {"a": 6.779, "c": 7.638}, "sites": [["Cs", "2a", 0, 0, 0], ["Cs", "2c", 0, 0.5, 0.25], ["Rb", "2b", 0, 0, 0.5], ["Ir", "2d", 0, 0.5, 0.75], ["O", "8h", 0.3067, 0.8067, 0.25]], "relaxed_in": "r²SCAN", "starting_structure": "a calculated one from the Alexandria database"}, "values": {"filled_shells": {"Cs 5p": {"electrons_per_atom": 5.9, "centre_eV": -8.12, "lower_mark_eV": -8.7, "upper_mark_eV": -7.0}, "Rb 4p": {"electrons_per_atom": 6.0, "centre_eV": -10.83, "lower_mark_eV": -10.9, "upper_mark_eV": -10.7}, "Ir 5d": {"electrons_per_atom": 6.4, "centre_eV": -4.11, "lower_mark_eV": -6.0, "upper_mark_eV": -0.6}, "O 2p": {"electrons_per_atom": 5.0, "centre_eV": -2.78, "lower_mark_eV": -5.8, "upper_mark_eV": -0.9}}, "shares_within_0.3_eV_of_the_valence_band_top_percent": {"O 2p": 57, "Ir 5d": 40, "the rest": 3}, "shares_within_0.3_eV_of_the_conduction_band_bottom_percent": {"O 2p": 50, "Ir 5d": 43, "the rest": 7}, "shares_of_the_highest_filled_state_percent": {"O 2p": 58, "Ir 5d": 40, "the rest": 2}, "shares_of_the_lowest_empty_state_percent": {"Ir 5d": 44, "O 2p": 43, "the rest": 13}}, "ground_state": {"method": "r²SCAN", "program": "our DFT code", "energy_above_hull_meV_per_atom": 12, "magnetic_order": "antiferromagnetic"}, "notes_on_the_results": {"notes": ["The highest energy at which Cs 5p holds most of the states is −7.49 eV, and the next band begins 1.10 eV above that. The highest energy at which Rb 4p holds most of the states is −10.74 eV, and the next band begins 2.00 eV above that.", "The remaining notes are on the crystal's structure and ground state.", "Without a U, the gap in r²SCAN of a compound with moments on an open d shell can be several times too narrow."]}, "run_times": {"this_property": ["Our DFT code, r²SCAN single point with density of states (16 atoms, 75 k-points, 600-point k-mesh for the density of states, spin-polarised): 3.8 min on 16 vCPUs (Intel Xeon)."]}}